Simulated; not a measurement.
{"formula": "SrGaPaO5", "space_group": "C2/c", "property": "refractive index and optical absorption", "method": {"name": "r²SCAN by independent particles, moved to HSE06's gap, without excitons, local fields, phonons or spin–orbit coupling", "program": "dft", "known_error": "In our tests on 54 crystals with direct gaps over 1.2 eV, it missed the refractive index measured below the gap by 3% on average, while Abbe numbers were about a quarter too high, and absorption near the edge was often only half the measured."}, "notes": ["If p, d or f levels of Pa form a band edge, spin–orbit coupling mixes them, which can brighten a weak or forbidden transition, though not one that parity forbids. r²SCAN misplaces the f levels of Pa, so the transitions from or to them are unreliable.", "The onsets share the error of HSE06's gap. In our three tests on gaps that end in an empty f level, HSE06 without spin–orbit coupling lay 0 to 1.1 eV above the measured optical gap.", "Coordinates of k are in the reciprocal axes of the conventional cell.", "The remaining notes are on the crystal's structure and ground state.", "Few compounds of Pa have been made, so a missing competing phase is likelier than usual.", "Where empty 5f levels set the gap, that in r²SCAN can be far narrower than a hybrid functional's, and we haven't tested it against measurement.", "With spin–orbit coupling a gap in r²SCAN is usually too narrow, so it needn't be nearer the real one than the gap without."], "caution": "Some of these results are doubtful; see the notes after them.", "values": {"refractive_index_at_long_wavelengths": 1.84, "electronic_permittivity": 3.37, "refractive_index_at_589_nm": 1.86, "refractive_index_at_589_nm_by_polarisation": {"at 27° from a": 1.85, "along b": 1.87, "at 50° from c": 1.87}, "birefringence_at_long_wavelengths": 0.027, "birefringence_at_589_nm": 0.029, "abbe_number": 44, "onset_of_direct_absorption_at_1_per_μm_eV": 5.78, "onset_above_band_gap_eV": 0.39, "onset_of_direct_absorption_at_10_per_μm_eV": 6.17, "direct_absorption_at_589_nm_per_μm": 0, "efficiency_of_an_ideal_solar_cell_0.5_μm_thick_by_direct_absorption_percent": 0.0}, "structure": {"cell": {"a": 7.122, "b": 9.669, "c": 7.896, "beta": 112.83}, "sites": [["Sr", "4e", 0, 0.3381, 0.25], ["Ga", "4e", 0, 0.6826, 0.25], ["Pa", "4a", 0, 0, 0], ["O", "4e", 0, 0.0855, 0.25], ["O", "8f", 0.1086, 0.2056, 0.6203], ["O", "8f", 0.1828, 0.4401, 0.9115]], "relaxed_in": "r²SCAN", "starting_structure": "a calculated one from the Alexandria database"}, "ground_state": {"method": "r²SCAN", "program": "dft", "energy_above_hull_meV_per_atom": 70, "magnetic_order": "none"}, "notes_on_the_results": {"notes": ["Every transition is moved up by 1.61 eV, which makes the least direct gap 5.40 eV, as in HSE06. That is also its band gap, to within 0.02 eV.", "The transition across r²SCAN's least direct gap, at the zone-boundary point k = (0, 1, 0), is forbidden or nearly so: its Kane energy 2|p|²/m is under 0.01 eV. The first transition at that point whose mean Kane energy is 1 eV or more lies 2.14 eV higher.", "Direct absorption that is under 1 per μm, but can still matter in a thick piece, begins at the least direct gap of 5.40 eV.", "The polarisations' onsets lie close together: their spread, from where one reaches 1 per μm to where all do, is 0.05 eV.", "Up to 12 eV, the mean ε₂, smoothed by 0.1 eV, has peaks of 4.2 at 9.0 eV and 4.1 at 10.2 eV.", "Spin–orbit coupling, which is left out, narrows the least direct gap by 0.30 eV, and may move the onsets by as much."]}, "run_times": {"this_property": ["HSE06 single point with band energies (16 atoms, 3×3×3 k-mesh, bands at 5 k-points): 98 s on 16 vCPUs (Intel Xeon).", "r²SCAN single point with independent-particle optics (16 atoms, 84 k-points, 152 bands, k·p interpolation between the k-points): 1.9 min on 4 vCPUs (Intel Xeon).", "r²SCAN single point with independent-particle optics (16 atoms, 84 k-points, 1 k-point for the optics, 64 empty bands): 38 s on 4 vCPUs (Intel Xeon).", "Together these used 36 vCPU-minutes."]}}